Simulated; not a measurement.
{"formula": "KNdSiS4", "space_group": "P2_1", "property": "Raman spectrum", "method": {"name": "harmonic modes at Γ, from force constants by displacements in r²SCAN+rVV10, and Born charges and Raman tensors by perturbation theory in r²SCAN, with Placzek's formula for a powder's areas at 532 nm and 300 K, off resonance", "program": "Our DFT code, with our own scripts for the modes, their symmetries and their areas", "known_error": "In our tests on 40 insulators, half of 110 measured Raman lines were met within 1.4%, and nine in ten within 7%."}, "notes": ["Strongest means of largest area. Widths aren't calculated, and a narrow line may stand taller.", "Only a few kinds of bond are examined in naming a mode's motion, so it may also stretch others.", "Our tests of these vibrations against measurement had no crystal with a partly filled 4f shell in the core.", "Stability away from Γ wasn't calculated.", "The remaining notes are on the crystal's structure and ground state.", "Nd is calculated as trivalent, with its 4f electrons held in the core, so their moment and levels are left out. Its PAW file is pslibrary's, regenerated with an added f projector that was set by agreement with VASP.", "The gap in r²SCAN+rVV10 is usually too narrow, but the 4f levels that are left out, above all Pr's and Tb's, can really lie inside a wide gap, and make the real one narrower still."], "caution": "Some of these results are doubtful; see the notes after them.", "structure": {"cell": {"a": 6.491, "b": 6.612, "c": 8.554, "beta": 107.76}, "sites": [["K", "2a", 0.2244, 0, 0.433], ["Nd", "2a", 0.2708, 0.0147, 0.9488], ["Si", "2a", 0.2849, 0.487, 0.1857], ["S", "2a", 0.0904, 0.4865, 0.3411], ["S", "2a", 0.0971, 0.4497, 0.9353], ["S", "2a", 0.4817, 0.7502, 0.2187], ["S", "2a", 0.4829, 0.75, 0.7674]], "relaxed_in": "r²SCAN+rVV10", "starting_structure": "a calculated one from the Open Quantum Materials Database"}, "values": {"lines_allowed_by_symmetry": 39, "strongest_line_cm-1": null, "strongest_line_percent_of_area": null, "strongest_line_efficiency_1e-9_per_cm_per_sr": null, "total_efficiency_1e-9_per_cm_per_sr": null, "lines": [{"frequency_cm-1": 75, "symmetry": "A", "area_percent_of_strongest": null, "kinetic_energy_and_motion": "K 61%, Nd 27%"}, {"frequency_cm-1": 78, "symmetry": "B", "area_percent_of_strongest": null, "kinetic_energy_and_motion": "K 80%"}, {"frequency_cm-1": 79, "symmetry": "A", "area_percent_of_strongest": null, "kinetic_energy_and_motion": "K 50%, Nd 37%"}, {"frequency_cm-1": 83, "symmetry": "A", "area_percent_of_strongest": null, "kinetic_energy_and_motion": "S 53%, Nd 29%"}, {"frequency_cm-1": 83, "symmetry": "B", "area_percent_of_strongest": null, "kinetic_energy_and_motion": "K 51%, Nd 43%"}, {"frequency_cm-1": 89, "symmetry": "B", "area_percent_of_strongest": null, "kinetic_energy_and_motion": "S 36%, Nd 31%, K 25%"}, {"frequency_cm-1": 91, "symmetry": "A", "area_percent_of_strongest": null, "kinetic_energy_and_motion": "Nd 60%, S 27%"}, {"frequency_cm-1": 94, "symmetry": "A", "area_percent_of_strongest": null, "kinetic_energy_and_motion": "K 43%, Nd 29%, S 23%"}, {"frequency_cm-1": 116, "symmetry": "B", "area_percent_of_strongest": null, "kinetic_energy_and_motion": "S 51%, K 29%, Nd 16%"}, {"frequency_cm-1": 117, "symmetry": "A", "area_percent_of_strongest": null, "kinetic_energy_and_motion": "K 59%, S 33%"}, {"frequency_cm-1": 125, "symmetry": "A", "area_percent_of_strongest": null, "kinetic_energy_and_motion": "S 69%, K 30%; turns SiS₄ groups"}, {"frequency_cm-1": 135, "symmetry": "B", "area_percent_of_strongest": null, "kinetic_energy_and_motion": "K 79%"}, {"frequency_cm-1": 140, "symmetry": "B", "area_percent_of_strongest": null, "kinetic_energy_and_motion": "S 80%"}, {"frequency_cm-1": 150, "symmetry": "A", "area_percent_of_strongest": null, "kinetic_energy_and_motion": "S 56%, Si 24%, K 19%; shifts SiS₄ groups"}, {"frequency_cm-1": 155, "symmetry": "B", "area_percent_of_strongest": null, "kinetic_energy_and_motion": "S 47%, Nd 33%, Si 18%"}, {"frequency_cm-1": 162, "symmetry": "B", "area_percent_of_strongest": null, "kinetic_energy_and_motion": "S 78%; turns SiS₄ groups"}, {"frequency_cm-1": 163, "symmetry": "A", "area_percent_of_strongest": null, "kinetic_energy_and_motion": "S 66%, Nd 26%; stretches Nd–S"}, {"frequency_cm-1": 165, "symmetry": "B", "area_percent_of_strongest": null, "kinetic_energy_and_motion": "S 52%, Nd 37%; stretches Nd–S"}, {"frequency_cm-1": 173, "symmetry": "A", "area_percent_of_strongest": null, "kinetic_energy_and_motion": "S 65%, Nd 21%; stretches Nd–S"}, {"frequency_cm-1": 186, "symmetry": "A", "area_percent_of_strongest": null, "kinetic_energy_and_motion": "S 87%; turns SiS₄ groups"}, {"frequency_cm-1": 190, "symmetry": "B", "area_percent_of_strongest": null, "kinetic_energy_and_motion": "S 97%; turns SiS₄ groups"}, {"frequency_cm-1": 204, "symmetry": "A", "area_percent_of_strongest": null, "kinetic_energy_and_motion": "S 94%; bends SiS₄ groups"}, {"frequency_cm-1": 222, "symmetry": "B", "area_percent_of_strongest": null, "kinetic_energy_and_motion": "S 94%; bends SiS₄ groups"}, {"frequency_cm-1": 225, "symmetry": "A", "area_percent_of_strongest": null, "kinetic_energy_and_motion": "S 87%; bends SiS₄ groups"}, {"frequency_cm-1": 235, "symmetry": "B", "area_percent_of_strongest": null, "kinetic_energy_and_motion": "S 89%; bends SiS₄ groups"}, {"frequency_cm-1": 248, "symmetry": "A", "area_percent_of_strongest": null, "kinetic_energy_and_motion": "S 93%; bends SiS₄ groups"}, {"frequency_cm-1": 262, "symmetry": "B", "area_percent_of_strongest": null, "kinetic_energy_and_motion": "S 95%; bends SiS₄ groups"}, {"frequency_cm-1": 272, "symmetry": "B", "area_percent_of_strongest": null, "kinetic_energy_and_motion": "S 85%; bends SiS₄ groups"}, {"frequency_cm-1": 275, "symmetry": "A", "area_percent_of_strongest": null, "kinetic_energy_and_motion": "S 89%; bends SiS₄ groups"}, {"frequency_cm-1": 294, "symmetry": "A", "area_percent_of_strongest": null, "kinetic_energy_and_motion": "S 90%; bends SiS₄ groups"}, {"frequency_cm-1": 299, "symmetry": "B", "area_percent_of_strongest": null, "kinetic_energy_and_motion": "S 88%; bends SiS₄ groups"}, {"frequency_cm-1": 406, "symmetry": "A", "area_percent_of_strongest": null, "kinetic_energy_and_motion": "S 100%; stretches Si–S symmetrically"}, {"frequency_cm-1": 408, "symmetry": "B", "area_percent_of_strongest": null, "kinetic_energy_and_motion": "S 100%; stretches Si–S symmetrically"}, {"frequency_cm-1": 509, "symmetry": "A", "area_percent_of_strongest": null, "kinetic_energy_and_motion": "Si 62%, S 38%; stretches Si–S antisymmetrically"}, {"frequency_cm-1": 511, "symmetry": "B", "area_percent_of_strongest": null, "kinetic_energy_and_motion": "Si 61%, S 38%; stretches Si–S antisymmetrically"}, {"frequency_cm-1": 526, "symmetry": "A", "area_percent_of_strongest": null, "kinetic_energy_and_motion": "Si 63%, S 37%; stretches Si–S antisymmetrically"}, {"frequency_cm-1": 534, "symmetry": "B", "area_percent_of_strongest": null, "kinetic_energy_and_motion": "Si 62%, S 37%; stretches Si–S antisymmetrically"}, {"frequency_cm-1": 566, "symmetry": "A", "area_percent_of_strongest": null, "kinetic_energy_and_motion": "Si 66%, S 34%; stretches Si–S antisymmetrically"}, {"frequency_cm-1": 567, "symmetry": "B", "area_percent_of_strongest": null, "kinetic_energy_and_motion": "Si 66%, S 33%; stretches Si–S antisymmetrically"}], "optical_modes_by_where_symmetry_allows_them": {"Raman and infrared": "20A + 19B"}, "mean_electronic_permittivity": 4.4}, "ground_state": {"method": "r²SCAN+rVV10", "program": "our DFT code", "energy_above_hull_meV_per_atom": 0, "magnetic_order_without_4f_moments": "none"}, "notes_on_the_results": {"notes": ["The program's own bound on the numerical error of the Raman tensors, in r²SCAN, stayed over a quarter of their largest entry on the meshes that were tried. So the lines' areas are unsettled, and nothing that rests on them counts as a value.", "By the unsettled areas, the line of largest area, at 406 cm⁻¹ and of symmetry A, has an efficiency of 295 × 10⁻⁹ per cm and steradian, and 30% of the area of all the transverse lines. Together, they have 982 × 10⁻⁹ per cm and steradian.", "In the vibration at 406 cm⁻¹, with the largest move of an atom taken as 0.1 Å, the first-order changes of length include +0.08 to +0.11 Å for Si–S (2.09 to 2.13 Å long, and changing most at 2.13), −0.04 to +0.02 Å for Nd–S (2.85 to 3.08 Å long, and changing most at 2.89) and −0.10 to +0.03 Å for K–S (3.21 to 3.53 Å long, and changing most at 3.22).", "For the three strongest lines by the unsettled areas, the sites with at least 15% of the kinetic energy are: S2 (29%), S3 (24%), S1 (23%) and S4 (23%) in the A line at 406 cm⁻¹; Si (24%), S2 (23%) and K (19%) in the A line at 150 cm⁻¹; S2 (39%), S1 (31%) and S4 (20%) in the A line at 248 cm⁻¹. An element's sites are numbered in the structure's order.", "The Raman tensors hadn't settled with the k-points and the real-space grids. Our DFT code bounds their error by 26% of the largest entry, and a strength goes as their square.", "Polar modes are given at their transverse frequencies, with only the Raman area that is scattered within about 15 cm⁻¹ of those. Their longitudinal and oblique waves scatter at other frequencies, up to 596 cm⁻¹, and are left out of the lines, the total and the shares."]}, "run_times": {"this_property": ["Our DFT code, r²SCAN+rVV10 finite-difference Γ-point phonons with their ground state (14 atoms, 24 k-points): 30 min on 16 vCPUs (Intel Xeon).", "Our DFT code, r²SCAN DFPT permittivity and Born charges with their ground state (14 atoms, 24 k-points, 32-point k-mesh for the field's response in a reduced basis, 6×6×6 k-mesh for the sum of the electric susceptibility): 86 s on 16 vCPUs (AMD EPYC).", "Our DFT code, r²SCAN DFPT Raman tensors and χ⁽²⁾ with their ground state, 2 runs (14 atoms, 4×4×4 k-mesh for the field's response in a reduced basis): 8.2 min (18 k-points) and 8.9 min (48 k-points) on 16 vCPUs (Intel Xeon).", "Together these used 13 vCPU-hours."]}}